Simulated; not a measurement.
{"what": "the Al 2p, N 1s and O 1s XPS lines at a defect", "defect": "Al in place of Ta", "place": "in the electrode's outer plane at interface 1", "stack": "amorphous HfO₂ between TaN(001) electrodes with 4.8 more O per nm²", "model": "The clean cell has 313 atoms and an area of 126 Å², with sides of 11.2 and 11.2 Å. It repeats the electrode and the oxide with no vacuum, so it's a shorted capacitor with two interfaces, whose outer planes of metal are 19.8 Å apart. The electrode is 5 atomic planes of stoichiometric rock-salt TaN(001). It has r²SCAN's lattice. The oxide has 6 O atoms beyond its formula for each interface. So thin a glass lies partly in layers along the electrodes. The learned potential PET-MAD melted the oxide and cooled it over 19 ps to its bulk's density, with springs that kept the electrode whole and the layers from mixing. r²SCAN took the lowest of 3 such stacks, tried 14 local disturbances on it (none of the last round lowered it by over 0.06 eV), and relaxed its atoms and period. It is one model, and a real interface has many structures. A barrier comes from a straight line through the oxide's inner potentials, extended towards the metal, though in a glass they can bend. ", "method": "XPS binding energies by ΔSCF in VASP 6.6.1, with plane waves to 420 eV and PAW potentials, in the meta-GGA r²SCAN, the meta-GGA LAK and the GGA PBEsol, each self-consistent. A binding energy is the total energy with one core electron taken from one atom, less the ground state's, with the atoms held. The valence electrons relax about the hole. The hole is spherical and has no spin, and the other core electrons are frozen, so there are no multiplets, spin–orbit splittings, satellites or widths. The structures were relaxed beforehand in our DFT code's r²SCAN. The runs have the one k-point (¼, ¼, 0), 0.2 eV of Gaussian smearing and no spin. The electron goes to the Fermi level, so the cell stays neutral. The hole's periodic images are removed by this study's own model of a Gaussian charge between grounded plates, with the oxide's calculated optical permittivity. The metal's electrons screen the hole, partly on its own atom, whose gain is counted in the bands within about 1 eV of the Fermi level. Holes are made only in the metal and within about 5.5 Å of it, since in so small a cell a further one and its images can pull the oxide's conduction band down to the Fermi level. The defect has the lowest form that a search found near its site, from starts that were built by rule or proposed by learned potentials. It's named as it was built, and its bonds show what it became. Only a few of the added and near atoms have a hole. Most near ones were picked for a bond to an added atom or for the largest change of their potential in our DFT code, so they aren't typical. The Fermi level sets its charge. Its own images are removed by that model too, with the static permittivity and a charge that is fitted to the far atoms' levels. The PAW files are Al_GW, Hf_sv_GW, N, O and Ta_sv_GW. Where mixing didn't settle, a run went on by direct minimisation, and any error from FEXCP is that first try's.", "known_errors": "Against measurements, this study's HSE06 values (r²SCAN's at metals) were off on average by 0.32 eV (28.4%) in 55 shifts of atoms at interfaces or defects (with the right sign in 50 of the 51 of 0.3 eV or more), 0.33 eV (12.1%) in 16 shifts between layers (with the right sign in 16 of the 16 of 0.3 eV or more) and 0.42 eV (42% of a typical shift of 1 eV) in 38 lines counted from another element's or from a metal's Fermi level. Our marks are 25% with nine right signs in ten for each of the first two groups, and 0.5 eV for the third. By those, the first misses. Without GeO₂'s values, whose miss led us to change Ge's PAW file, the first group was 0.29 eV (26.6%) off, and the first misses. 49 more measured values have no calculated one. A measured peak's assignment to a bonding is itself often inferred, and some were measured on another shell, as Ga's and Ge's 3d. Of the shifts in the first two groups, O's 12 were 0.50 eV (32.1%) off. As a test of the frozen core, HSE06's shifts between gas molecules were set against all-electron ΔSCF in PySCF: Al 2p was, on average over 2 shifts, 0.15 eV (12%) off; N 1s was, on average over 5 shifts, 0.07 eV (2%) off; O 1s was, on average over 15 shifts, 0.02 eV (1%) off. The oxide's binding energies include this model's interface dipole, and are probably too high: against 18 measurements, such stacks' barriers for electrons in our DFT code's HSE06 were 0.8 eV off on average (25%) with oxidised interfaces and 1.3 eV (42%) with stoichiometric ones, mostly too low. In r²SCAN, in two stacks on Ru, a 4 × 4 mesh of k-points lowered the metal's line by 0.12 to 0.13 eV, which can be most of a metal atom's shift, and six of the oxide's by up to 0.06 eV (6% of a shift of 1 eV). In four stacks, twice the area moved eight of the oxide's lines by −0.07 to +0.12 eV. It raised most those whose hole draws part of an electron into the oxide, as happens where the barrier is low. ", "conventions": "A shift is positive where the binding energy is higher, and counts from a layer's mean line in the clean stack: N 1s from that of the electrode and O 1s from that of the amorphous HfO₂. A mean line is that of the layer's regular inner atoms, with their mean initial state and the mean screening of up to three of them. In the oxide they are those 3 to 5.5 Å from the metal, which screens them more than it would a thick film, and so unevenly that this zero is uncertain by a few tenths of an eV. A shift's initial-state part is that of the core's Kohn–Sham level in the ground state, and its final-state part is the rest, which comes from how the hole is screened. Each binding energy is calculated as a difference from the same line in a gas, and put on an absolute scale by the measured Al 2p at 79.33 eV in Al(C₅H₇O₂)₃ (as given in Schaaf, Lawrence Berkeley Laboratory preprint LBL-4176, 1975, on an old scale that is probably about 0.2 eV low), N 1s at 405.56 eV in NH₃ (as given in Huang, J. Chem. Theory Comput., 20, 7990, 2024) and O 1s at 539.9 eV in H₂O (as given in Huang, J. Chem. Theory Comput., 20, 7990, 2024). A shift uses no measured value. Bader charges are our DFT code's, in r²SCAN, without the hole. Atoms keep their numbers in the clean stack. A depth counts from the plane that divides two layers, which an interface's own atoms can lie on either side of. Added atoms follow the last. A change is an atom's binding energy with the defect, less its own in the clean stack. Places in Å count from the defect's centre, with z across the layers.", "mean_lines_of_the_clean_stack": [{"line": "N 1s", "layer": "electrode", "inner_atoms": 13, "of_which_a_hole_counts_in_the_mean": 1, "shift_eV": "the zero", "N 1s binding energy from the Fermi level, eV": {"r²SCAN": 398.02, "LAK": 397.97, "PBEsol": 398.3}, "standard_deviation_of_their_initial_state_shifts_in_PBEsol_eV": 0.13}, {"line": "O 1s", "layer": "amorphous HfO₂", "inner_atoms": 33, "of_which_a_hole_counts_in_the_mean": 3, "shift_eV": "the zero", "O 1s binding energy from the Fermi level, eV": {"r²SCAN": 531.04, "LAK": 531.08, "PBEsol": 531.12}, "standard_deviation_of_their_initial_state_shifts_in_PBEsol_eV": 0.27, "part of the line that is screening by the other layers, in the continuum model, eV": -0.31}], "the_same_atoms_in_the_clean_stack": [{"atom": "N112", "place": "in the electrode's outer plane at interface 1", "bonds_angstrom": {"Ta123": 2.044, "Ta117": 2.104, "Ta94": 2.203, "Ta116": 2.364, "Ta124": 2.417}, "bader_charge": -1.72, "N 1s shift, eV": {"r²SCAN": -0.53, "LAK": -0.53, "PBEsol": -0.55}, "parts_of_PBEsol's_shift_eV": {"initial_state": -0.55, "final_state": 0.0}, "N 1s binding energy from the Fermi level, eV": {"r²SCAN": 397.49, "LAK": 397.44, "PBEsol": 397.75}}, {"atom": "O254", "place": "1.8 Å into the amorphous HfO₂ from the electrode's outer plane at interface 1", "bonds_angstrom": {"Ta123": 2.01, "Hf223": 2.038, "Hf239": 2.177}, "bond_angles_degrees": [103, 105, 152], "bader_charge": -1.34, "O 1s shift, eV": {"r²SCAN": -0.03, "LAK": -0.04, "PBEsol": -0.02}, "parts_of_PBEsol's_shift_eV": {"initial_state": 0.25, "final_state": -0.27}, "O 1s binding energy from the Fermi level, eV": {"r²SCAN": 531.0, "LAK": 531.04, "PBEsol": 531.1}, "its_gain_of_electrons_with_the_hole_in_r²SCAN": 0.0}], "with_the_defect": [{"place": "in the electrode's outer plane at interface 1", "new_bonds_angstrom": {"N89–Al314": 2.23, "N111–Al314": 1.99, "N112–Al314": 1.93, "N120–Al314": 2.06, "O254–Al314": 1.78}, "atoms_with_a_hole": [{"atom": "Al314", "which": "added", "place": "in the electrode's outer plane at interface 1", "bonds_angstrom": {"O254": 1.783, "N112": 1.927, "N111": 1.991, "N120": 2.055, "N89": 2.228}, "bader_charge": 2.53, "Al 2p binding energy from the Fermi level, eV": {"r²SCAN": 74.72, "LAK": 74.81, "PBEsol": 74.66}}, {"atom": "N112", "which": "bonded to the added Al", "place": "0.3 Å into the electrode from the electrode's outer plane at interface 1", "bonds_angstrom": {"Al314": 1.927, "Ta117": 2.156, "Ta94": 2.171, "Ta124": 2.356, "Ta116": 2.366}, "bader_charge": -1.9, "N 1s shift, eV": {"r²SCAN": -0.97, "LAK": -0.95, "PBEsol": -0.98}, "parts_of_PBEsol's_shift_eV": {"initial_state": -1.13, "final_state": 0.15}, "N 1s binding energy from the Fermi level, eV": {"r²SCAN": 397.05, "LAK": 397.02, "PBEsol": 397.32}, "change_eV": {"r²SCAN": -0.44, "LAK": -0.43, "PBEsol": -0.44}, "parts_of_PBEsol's_change_eV": {"initial_state": -0.58, "final_state": 0.14}}, {"atom": "O254", "which": "bonded to the added Al", "place": "1.7 Å into the amorphous HfO₂ from the electrode's outer plane at interface 1", "bonds_angstrom": {"Al314": 1.783, "Hf223": 2.027, "Hf239": 2.155}, "bond_angles_degrees": [103, 104, 153], "bader_charge": -1.48, "O 1s shift, eV": {"r²SCAN": 0.03, "LAK": 0.05, "PBEsol": 0.0}, "parts_of_PBEsol's_shift_eV": {"initial_state": -0.12, "final_state": 0.12}, "O 1s binding energy from the Fermi level, eV": {"r²SCAN": 531.07, "LAK": 531.13, "PBEsol": 531.13}, "its_gain_of_electrons_with_the_hole_in_r²SCAN": 0.0, "change_eV": {"r²SCAN": 0.07, "LAK": 0.09, "PBEsol": 0.03}, "parts_of_PBEsol's_change_eV": {"initial_state": -0.37, "final_state": 0.4}}], "near_atoms_angstrom": {"Al314": [0.0, 0.0, 0.0], "O254": [-0.03, 0.04, 1.78], "N112": [-0.4, 1.87, -0.22], "N111": [1.97, 0.16, -0.22], "N120": [-1.94, -0.69, 0.0], "N89": [-0.07, -0.35, -2.2], "N105": [0.35, -2.66, -0.23], "Ta94": [-0.28, 1.8, -2.38], "Ta116": [1.84, 2.34, 0.41], "Ta124": [-2.72, 1.48, -0.07], "Hf239": [-1.96, -0.8, 2.28], "Ta93": [2.1, 0.19, -2.31], "Ta130": [2.32, -2.27, 0.16], "Ta100": [-2.38, -0.71, -2.11], "Ta110": [-1.73, -3.04, -0.13], "Ta81": [0.34, -2.57, -2.35], "N82": [1.71, 2.39, -1.96]}, "PBEsol's initial-state changes of the near atoms' lines, with no hole, eV": {"O254 1s": -0.37, "N112 1s": -0.58, "N111 1s": -0.44, "N120 1s": -0.3, "N89 1s": -0.39, "N105 1s": -0.23, "Ta94 4f": 0.09, "Ta116 4f": 0.06, "Ta124 4f": -0.05, "Hf239 4f": -0.04, "Ta93 4f": 0.04, "Ta130 4f": 0.01, "Ta100 4f": -0.05, "Ta110 4f": -0.02, "Ta81 4f": 0.05, "N82 1s": -0.03}}], "agreement_of_the_functionals_on_the_changes": {"margin": 0.1, "all methods": {"on_each_atom's_sign": {"agree": 1, "disagree": 0, "too_close_to_tell": 1}, "on_each_pair's_order": {"agree": 1, "disagree": 0}}, "LAK against r²SCAN": {"on_each_atom's_sign": {"agree": 1, "disagree": 0, "too_close_to_tell": 1}, "on_each_pair's_order": {"agree": 1, "disagree": 0}, "mean_difference": 0.015, "mean_absolute_difference_as_percent_of_the_mean_size": 5.9, "mean_absolute_difference_in_changes_between_atoms_as_percent_of_their_mean_size": 2.0}, "PBEsol against r²SCAN": {"on_each_atom's_sign": {"agree": 1, "disagree": 0, "too_close_to_tell": 1}, "on_each_pair's_order": {"agree": 1, "disagree": 0}, "mean_difference": -0.02, "mean_absolute_difference_as_percent_of_the_mean_size": 7.8, "mean_absolute_difference_in_changes_between_atoms_as_percent_of_their_mean_size": 7.8}}, "median minutes for one hole on 32 CPUs, with each functional starting from the last one's orbitals": {"PBEsol": 13.3, "r²SCAN": 7.2, "LAK": 10.9}, "run_times": ["single points of the ground state in VASP, in PBEsol, then r²SCAN, then LAK, 2 runs (313 atoms): 2,141 to 2,441 s each on 32 vCPUs (AMD EPYC).", "single points with a core hole in VASP, in PBEsol, then r²SCAN, then LAK, 9 runs (313 atoms): 1,181 to 5,951 s each on 32 vCPUs (AMD EPYC, Intel Xeon)."]}